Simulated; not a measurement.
{"series": "Core levels of the products of the adsorption of HCl on α-Al₂O₃(0001)", "what_changes": "how the surface is ended", "about": "These values are gathered from the members' own records, and the series may have further members that aren't given here. A pair of members is compared in the methods that have both. The methods disagree on it if two put it in opposite orders, each by more than any stated margin, and it's otherwise too close to tell if one is within that margin. Signs are counted likewise. A percentage is null where the mean size is within the margin. Agreement between methods doesn't show that they're right.", "quantities": [{"quantity": "Cl 2p3/2 binding energy from the clean face's vacuum level, in eV", "methods_and_checks": ["Plane-wave PAW DFT in VASP 6.6.1, as the difference of total energies with and without a core hole, corrected on a surface for the hole's periodic images. Each functional takes the same structure, which r²SCAN+rVV10 in our DFT code relaxed, mostly from a learned potential's proposal. Each element's binding energies are tied to one measured line, so the functionals' agreement on their size shows little, and it's their changes between members that test them. The runs have a frozen core, and on our test molecules r²SCAN's 2p shifts of Al, Si, P and S were on average 6 to 7% larger than all-electron PySCF's, by up to 0.6 eV, and some metals' were off by as large a share or more. A small shift whose initial- and final-state parts nearly cancel can be off by a larger one. A member with unlike atoms of an element gives the sort that its note names. Unless the quantity names an element, that atom can be of another element from one member to the next, as the one that binds comes first. Outside metals each face has its own zero, its vacuum level, so a change of binding energy between faces includes that of their potentials, and spectra wouldn't show it as it stands. Members can differ in their site and coverage, and their own records have the known errors."], "members": [{"member": "bare α-Al₂O₃(0001)", "note": "2p3/2 of Cl, bonded to Al of the surface; its sort is unchecked against measurements", "r²SCAN": 203.65, "HSE06": 203.62, "PBEsol": 203.7}, {"member": "hydroxylated α-Al₂O₃(0001), with 15.3 bridging OH per nm²", "note": "2p3/2 of Cl (which has no bond to the surface); its sort is unchecked against measurements", "r²SCAN": 201.84, "HSE06": 201.77, "PBEsol": 201.95}, {"member": "hydroxylated α-Al₂O₃(0001), with 5.1 terminal OH and 5.1 bridging OH per nm²", "note": "2p3/2 of Cl (which has no bond to the surface); its sort is unchecked against measurements", "r²SCAN": 204.38, "HSE06": 204.34, "PBEsol": 204.37}], "agreement": {"margin": 0.1, "all methods": {"on_each_member's_sign": {"agree": 3, "disagree": 0}, "on_each_pair's_order": {"agree": 3, "disagree": 0}}, "HSE06 against r²SCAN": {"on_each_member's_sign": {"agree": 3, "disagree": 0}, "on_each_pair's_order": {"agree": 3, "disagree": 0}, "mean_difference": -0.0467, "mean_absolute_difference_as_percent_of_the_mean_size": 0.0, "mean_absolute_difference_in_changes_between_members_as_percent_of_their_mean_size": 1.6}, "PBEsol against r²SCAN": {"on_each_member's_sign": {"agree": 3, "disagree": 0}, "on_each_pair's_order": {"agree": 3, "disagree": 0}, "mean_difference": 0.05, "mean_absolute_difference_as_percent_of_the_mean_size": 0.0, "mean_absolute_difference_in_changes_between_members_as_percent_of_their_mean_size": 4.7}}}, {"quantity": "shift from free HCl's Cl bonded to H, in eV", "methods_and_checks": ["Plane-wave PAW DFT in VASP 6.6.1, as the difference of total energies with and without a core hole, corrected on a surface for the hole's periodic images. Each functional takes the same structure, which r²SCAN+rVV10 in our DFT code relaxed, mostly from a learned potential's proposal. Each element's binding energies are tied to one measured line, so the functionals' agreement on their size shows little, and it's their changes between members that test them. The runs have a frozen core, and on our test molecules r²SCAN's 2p shifts of Al, Si, P and S were on average 6 to 7% larger than all-electron PySCF's, by up to 0.6 eV, and some metals' were off by as large a share or more. A small shift whose initial- and final-state parts nearly cancel can be off by a larger one. A member with unlike atoms of an element gives the sort that its note names. Unless the quantity names an element, that atom can be of another element from one member to the next, as the one that binds comes first. Outside metals each face has its own zero, its vacuum level, so a change of binding energy between faces includes that of their potentials, and spectra wouldn't show it as it stands. Members can differ in their site and coverage, and their own records have the known errors."], "members": [{"member": "bare α-Al₂O₃(0001)", "note": "2p3/2 of Cl, bonded to Al of the surface; counted from free HCl's Cl bonded to H; its sort is unchecked against measurements", "r²SCAN": -3.74, "HSE06": -3.77, "PBEsol": -3.69}, {"member": "hydroxylated α-Al₂O₃(0001), with 15.3 bridging OH per nm²", "note": "2p3/2 of Cl (which has no bond to the surface); counted from free HCl's Cl bonded to H; its sort is unchecked against measurements", "r²SCAN": -5.55, "HSE06": -5.62, "PBEsol": -5.44}, {"member": "hydroxylated α-Al₂O₃(0001), with 5.1 terminal OH and 5.1 bridging OH per nm²", "note": "2p3/2 of Cl (which has no bond to the surface); counted from free HCl's Cl bonded to H; its sort is unchecked against measurements", "r²SCAN": -3.01, "HSE06": -3.05, "PBEsol": -3.02}], "agreement": {"margin": 0.1, "all methods": {"on_each_member's_sign": {"agree": 3, "disagree": 0}, "on_each_pair's_order": {"agree": 3, "disagree": 0}}, "HSE06 against r²SCAN": {"on_each_member's_sign": {"agree": 3, "disagree": 0}, "on_each_pair's_order": {"agree": 3, "disagree": 0}, "mean_difference": -0.0467, "mean_absolute_difference_as_percent_of_the_mean_size": 1.1, "mean_absolute_difference_in_changes_between_members_as_percent_of_their_mean_size": 1.6}, "PBEsol against r²SCAN": {"on_each_member's_sign": {"agree": 3, "disagree": 0}, "on_each_pair's_order": {"agree": 3, "disagree": 0}, "mean_difference": 0.05, "mean_absolute_difference_as_percent_of_the_mean_size": 1.4, "mean_absolute_difference_in_changes_between_members_as_percent_of_their_mean_size": 4.7}}}, {"quantity": "shift from the substrate's own line, of a surface atom that the species has changed, in eV", "methods_and_checks": ["Plane-wave PAW DFT in VASP 6.6.1, as the difference of total energies with and without a core hole, corrected on a surface for the hole's periodic images. Each functional takes the same structure, which r²SCAN+rVV10 in our DFT code relaxed, mostly from a learned potential's proposal. Each element's binding energies are tied to one measured line, so the functionals' agreement on their size shows little, and it's their changes between members that test them. The runs have a frozen core, and on our test molecules r²SCAN's 2p shifts of Al, Si, P and S were on average 6 to 7% larger than all-electron PySCF's, by up to 0.6 eV, and some metals' were off by as large a share or more. A small shift whose initial- and final-state parts nearly cancel can be off by a larger one. A member with unlike atoms of an element gives the sort that its note names. Unless the quantity names an element, that atom can be of another element from one member to the next, as the one that binds comes first. Outside metals each face has its own zero, its vacuum level, so a change of binding energy between faces includes that of their potentials, and spectra wouldn't show it as it stands. Members can differ in their site and coverage, and their own records have the known errors."], "members": [{"member": "bare α-Al₂O₃(0001)", "note": "2p3/2 of surface Al bonded to 3 O, and to Cl of the species; its sort is unchecked against measurements", "r²SCAN": 0.01, "HSE06": 0.06, "PBEsol": 0.09}, {"member": "hydroxylated α-Al₂O₃(0001), with 15.3 bridging OH per nm²", "note": "1s of surface O bonded to 2 H and 2 Al; its sort is unchecked against measurements", "r²SCAN": 3.12, "HSE06": 3.13, "PBEsol": 2.92}, {"member": "hydroxylated α-Al₂O₃(0001), with 5.1 terminal OH and 5.1 bridging OH per nm²", "note": "1s of surface O bonded to 2 H and Al; its sort is unchecked against measurements", "r²SCAN": 3.97, "HSE06": 4.02, "PBEsol": 3.78}], "agreement": {"margin": 0.1, "all methods": {"on_each_member's_sign": {"agree": 2, "disagree": 0, "too_close_to_tell": 1}, "on_each_pair's_order": {"agree": 3, "disagree": 0}}, "HSE06 against r²SCAN": {"on_each_member's_sign": {"agree": 2, "disagree": 0, "too_close_to_tell": 1}, "on_each_pair's_order": {"agree": 3, "disagree": 0}, "mean_difference": 0.0367, "mean_absolute_difference_as_percent_of_the_mean_size": 1.5, "mean_absolute_difference_in_changes_between_members_as_percent_of_their_mean_size": 1.0}, "PBEsol against r²SCAN": {"on_each_member's_sign": {"agree": 2, "disagree": 0, "too_close_to_tell": 1}, "on_each_pair's_order": {"agree": 3, "disagree": 0}, "mean_difference": -0.103, "mean_absolute_difference_as_percent_of_the_mean_size": 6.6, "mean_absolute_difference_in_changes_between_members_as_percent_of_their_mean_size": 7.1}}}]}